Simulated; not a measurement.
{"formula": "Au9InBi2", "space_group": "P-1", "property": "orbital make-up of the electronic states", "method": {"name": "r²SCAN, with Löwdin's projections of the states", "program": "our DFT code", "known_error": "In our tests on 61 crystals, our DFT code and VASP agreed within 0.05 eV on a centre and 1 point on a share nine times in ten, but another choice of orbitals often changes a share by 10 to 60% of itself, and typically moves a centre by 0.1 eV, or by 0.3 for an early metal's d and 0.7 for a metal's p."}, "notes": ["Our DFT code projects the states on free atoms' orbitals, made orthogonal by Löwdin's method, and our own script averages over energy, so counts and shares are approximate.", "A shell's centre is the mean energy of the middle 80% of its filled states, over all its element's atoms, and its marks are the means around their 10% and 90% points. Its count includes its share of the bonds, so a formally empty shell has one too.", "Energies are from the Fermi level, and states are counted down to −12 eV, or −17 for In 5s, In 5p, Bi 6s and Bi 6p. A shell may have gaps between its marks, so its centre is a mean and needn't be a level. Weight in a distant band can pull a mark far out, and the centre too.", "Densities of states are of both spins, and are converged to about 5%, except beside narrow peaks and in dips. Those at the Fermi level are averaged over about 0.1 eV, so beside a steep edge they take in its tail.", "The rest of the states lies in shells that aren't named, such as most elements' outer s, or in no orbital, as between the atoms. Most metals' empty p shells aren't projected on, so their neighbours' counts and shares take in part of that weight.", "These states are calculated without spin–orbit coupling, which would split Au 5d, Bi 6p and In 5p."], "caution": "The crystal's structure or ground state is in some doubt; see the notes after the results.", "structure": {"cell": {"a": 5.598, "b": 5.346, "c": 8.573, "alpha": 99.76, "beta": 92.26, "gamma": 100.07}, "sites": [["Au", "1a", 0, 0, 0], ["Au", "2i", 0.2826, 0.9263, 0.2889], ["Au", "2i", 0.1491, 0.4662, 0.8657], ["Au", "2i", 0.3392, 0.4243, 0.171], ["Au", "2i", 0.3594, 0.3049, 0.5708], ["In", "1d", 0.5, 0, 0], ["Bi", "2i", 0.1241, 0.7802, 0.6144]], "relaxed_in": "r²SCAN", "starting_structure": "a calculated one from the Alexandria database"}, "values": {"filled_shells": {"Au 5d": {"electrons_per_atom": 9.7, "centre_eV": -4.39, "lower_mark_eV": -6.1, "upper_mark_eV": -2.6}, "In 5s": {"electrons_per_atom": 1.4, "centre_eV": -5.74, "lower_mark_eV": -8.5, "upper_mark_eV": -1.1}, "In 5p": {"electrons_per_atom": 2.2, "centre_eV": -4.03, "lower_mark_eV": -7.4, "upper_mark_eV": -0.6}, "Bi 6s": {"electrons_per_atom": 1.9, "centre_eV": -11.02, "lower_mark_eV": -12.5, "upper_mark_eV": -3.9}, "Bi 6p": {"electrons_per_atom": 3.2, "centre_eV": -3.61, "lower_mark_eV": -6.8, "upper_mark_eV": -0.6}}, "states_at_the_fermi_level_per_eV_per_atom": 0.32, "mean_states_per_eV_per_atom_in_ranges_from_the_fermi_level": {"−1.5 to 0 eV": 0.34, "−0.3 to 0 eV": 0.31, "0 to 0.3 eV": 0.3, "0 to 1.5 eV": 0.32}, "shares_at_the_fermi_level_percent": {"Bi 6p": 27, "Au 5d": 20, "In 5p": 11, "In 5s": 3, "Bi 6s": 1, "the rest": 37}, "states_at_the_fermi_level_per_eV_per_atom_of_its_element": {"Au 5d": 0.087, "In 5s": 0.12, "In 5p": 0.41, "Bi 6s": 0.028, "Bi 6p": 0.51}}, "ground_state": {"method": "r²SCAN", "program": "our DFT code", "energy_above_hull_meV_per_atom": 57, "magnetic_order": "none"}, "notes_on_the_results": {"notes": ["Within 1.5 eV of the Fermi level the density of states, per eV and atom and averaged over about 0.1 eV, is highest (0.44) at the lower end of that range. Within 1.5 eV of the Fermi level it is lowest (0.28) at −0.80 eV.", "The remaining notes are on the crystal's structure and ground state.", "The crystal's relaxation moved far from the starting structure."]}, "run_times": {"this_property": ["Our DFT code, r²SCAN single point with density of states (12 atoms, 245 k-points, 1,248-point k-mesh for the density of states): 1.7 min on 16 vCPUs (AMD EPYC)."]}}